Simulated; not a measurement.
{"formula": "WN2", "space_group": "Fd-3m", "property": "point defect", "of": {"defect": "S on N's site"}, "method": {"name": "DD-RSH-CAM supercell at one k-point, with the atoms held where r²SCAN left them after a search in PBEsol, and corrected for its size", "program": "VASP 6.6.1, with our DFT code for the band gap and the permittivities, and pydefect 0.10.1 for the correction", "known_error": "Seventeen donors' levels were 0.19 eV from measured ones on average, but the six deeper than 0.1 eV were 0.4 off and the worst 1.7."}, "notes": ["Only the nearest neighbours are listed, so longer bonds may be left out.", "A shallow level's depth isn't the hybrid's own, since the model takes its mass and permittivity from the study in r²SCAN."], "caution": "Some of these results are doubtful; see the notes after them.", "structure": {"origin_choice": 2, "cell": {"a": 8.504}, "sites": [["W", "8a", 0.125, 0.125, 0.125], ["N", "16c", 0, 0, 0]], "relaxed_in": "r²SCAN", "starting_structure": "a calculated one from the Materials Project"}, "values": {"host_band_gap_eV": 1.81, "stable_charges": [1, 0], "further_charges_may_be_stable": true, "transition_levels": [{"charges": "+1/0", "above_valence_band_eV": 1.81, "below_conduction_band_eV": 0.0, "kind": "shallow donor"}]}, "ground_state": {"method": "r²SCAN", "program": "our DFT code", "energy_above_hull_meV_per_atom": 166, "magnetic_order": "none"}, "notes_on_the_results": {"notes": ["Charges from +1 to −3 were calculated, in a supercell of 48 atoms whose images lie 12.0 Å apart. There, at one mean-value k-point, away from Γ, VASP relaxed 15 defect structures with PBEsol, and then, with r²SCAN, the best at each charge that the defect held. A relaxation stops, often at its first step in the second functional, once it is predicted to gain under 4 meV more in the first or 8 meV in the second, and that gain is counted. One that runs out of steps may have up to 50 meV left. The size correction (after Kumagai and Oba) uses a static permittivity of 24.", "VASP then ran DD-RSH-CAM on three of the defect's structures and on the perfect cell, with the atoms held. Those are the states that were stable in r²SCAN or might become so, and the hybrid hasn't tested any other charge. The valence-band top is the perfect cell's highest level, moved by r²SCAN's step from its k-point to the true top, and the gap of 1.8 eV is DD-RSH-CAM's by our DFT code. These values leave out spin–orbit coupling, which narrows the ground state's gap by 0.05 eV. DD-RSH-CAM's share of exact exchange falls from 100% at short range to 12% at long range, which is the inverse of the crystal's electronic permittivity, and is half way between at 0.5 Å. Where a band edge is made of d levels whose shell isn't full, DD-RSH-CAM's gap can be far too wide: by 1 to 3 eV in the monoxides from MnO to NiO (Liu et al., 2020, J. Phys.: Condens. Matter 32, 015502). In our tests it is 0.7 eV too wide in TiO₂, whose shell is empty, and in LiCoO₂, whose cobalt has no moment, it is 6.5 eV where HSE06 gives 4.2.", "As the Fermi level rises through the gap, the defect's charge goes from +1 to 0. (+1/0) is shallow: no deeper state of its electron was found, and a hydrogen-like model with a calculated band mass of 0.23 free-electron masses binds it by under 0.01 eV. No negative state was found to be stable in the gap (though the crossing (+1/−1) lies only 0.16 eV inside the conduction band).", "Counting from the valence-band top, the study from r²SCAN's energies, in HSE06's gap of 1.4 eV, has (+1/0) shallow, under 0.01 eV from the conduction-band bottom by a hydrogen-like model.", "At a charge of +1, it has 2 W at 2.32 Å, where N had 2 W at 1.84 Å, and lies 1.4 Å off the site.", "At a charge of −1 the extra electrons spread widely from each of the search's usual starting structures that settled in PBEsol, whose conduction band lies too low. So two distorted starting structures were relaxed again at a k-point where that band lies 0.28 eV higher. None gave a settled structure with those electrons localised in the gap. A DX centre isn't ruled out.", "The remaining notes are on the crystal's structure and ground state.", "The crystal's relaxation moved far from the starting structure.", "The crystal's relaxation began in space group I-42d with 6 atoms in the primitive cell, and ended within 0.03 Å of the higher symmetry of space group Fd-3m.", "Another structure of this formula, one from the Materials Project in space group P6_3/mmc, lies 59 meV per atom below the crystal.", "At its size, the gap in r²SCAN is typically 20 to 40% too narrow, by our tests, and can be under half the real one."]}, "run_times": {"this_property": ["Our DFT code, r²SCAN DFPT permittivity and Born charges with their ground state (6 atoms, 5×5×5 k-mesh, 8×8×8 k-mesh for the density and further k-points of its own for the field's response): 1.9 min on 4 vCPUs (AMD EPYC).", "Our DFT code, RPA@r²SCAN dielectric matrix at one q-point with its ground state (6 atoms, 4 k-points, 641 empty bands, 150 eV screening cutoff): 8 s on 16 vCPUs (AMD EPYC).", "Our DFT code, DD-RSH-CAM single point (6 atoms, 5×5×5 k-mesh): 28 s on 16 vCPUs (AMD EPYC).", "Our DFT code, DD-RSH-CAM's screened stand-in single point with band energies (6 atoms, 5×5×5 k-mesh, bands at 1 k-point): 32 s on 16 vCPUs (AMD EPYC).", "Our DFT code, r²SCAN single point (6 atoms, 6×6×6 k-mesh): 8 s on 4 vCPUs (AMD EPYC).", "Our DFT code, HSE06 single point with band energies (6 atoms, 5×5×5 k-mesh, bands at 1 k-point): 33 s on 16 vCPUs (AMD EPYC).", "Our DFT code, HSE06 single point (6 atoms, 5×5×5 k-mesh): 28 s on 16 vCPUs (AMD EPYC).", "Our DFT code, r²SCAN single point with band energies (6 atoms, 5×5×5 k-mesh, bands at 4 k-points): 5 s on 4 vCPUs (AMD EPYC).", "Our DFT code, r²SCAN DFPT Γ-point phonons, permittivity and Born charges with their ground state (6 atoms, 5×5×5 k-mesh, 8×8×8 k-mesh for the density and further k-points of its own for the field's response): 36 s on 16 vCPUs (AMD EPYC).", "pydefect, finite-size charge corrections, 19 runs: 2 to 3 s each on 4 vCPUs, summing to 43 s.", "Its runs, timed or not, include those on the perfect crystal, and the semilocal search for the defect's structures."]}}